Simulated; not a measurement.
{"formula": "Ca2YSbO6", "space_group": "R-3", "property": "orbital make-up of the electronic states", "method": {"name": "r²SCAN, with Löwdin's projections of the states", "program": "our DFT code", "known_error": "In our tests on 61 crystals, our DFT code and VASP agreed within 0.05 eV on a centre and 1 point on a share nine times in ten, but another choice of orbitals often changes a share by 10 to 60% of itself, and typically moves a centre by 0.1 eV, or by 0.3 for an early metal's d and 0.7 for a metal's p."}, "notes": ["Our DFT code projects the states on free atoms' orbitals, made orthogonal by Löwdin's method, and our own script averages over energy, so counts and shares are approximate.", "A shell's centre is the mean energy of the middle 80% of its filled states, over all its element's atoms, and its marks are the means around their 10% and 90% points. Its count includes its share of the bonds, so a formally empty shell has one too.", "What a shell has below the lowest energy that is counted, as in the 2s bands of N, O and F, is left out, so its count can be short.", "Energies are from the valence-band top, and states are counted down to −12 eV, or −17 for Sb 5s. A shell may have gaps between its marks, so its centre is a mean and needn't be a level. Weight in a distant band can pull a mark far out, and the centre too.", "The shares of the highest filled and the lowest empty state are means over any states that are degenerate with them. Those within 0.3 eV can differ, since a flatter band nearby can outweigh that state.", "The empty d shell of Ca is projected on for the shares, and not for the counts.", "The d shells of Ca and Y are wide enough to take in part of the neighbours' states, so their weight in the filled states can be too high.", "These states are calculated without spin–orbit coupling, which would split Sb 5p.", "The remaining notes are on the crystal's structure and ground state.", "The gap in r²SCAN is typically 20 to 30% too narrow, by our tests."], "caution": "Some of these results are doubtful; see the notes after them.", "structure": {"cell": {"a": 5.765, "c": 13.951}, "sites": [["Ca", "6c", 0, 0, 0.2703], ["Y", "3a", 0, 0, 0], ["Sb", "3b", 0, 0, 0.5], ["O", "18f", 0.0331, 0.416, 0.2506]], "relaxed_in": "r²SCAN", "starting_structure": "a calculated one, made by putting other elements into a structure from the Materials Project or the Crystallography Open Database and relaxing it with the learned potential PET-OMat"}, "values": {"filled_shells": {"Y 4d": {"electrons_per_atom": 1.3, "centre_eV": -2.2, "lower_mark_eV": -4.3, "upper_mark_eV": -0.8}, "Sb 5s": {"electrons_per_atom": 0.7, "centre_eV": -7.01, "lower_mark_eV": -7.2, "upper_mark_eV": -6.9}, "Sb 5p": {"electrons_per_atom": 1.1, "centre_eV": -3.86, "lower_mark_eV": -4.2, "upper_mark_eV": -3.3}, "O 2p": {"electrons_per_atom": 5.1, "centre_eV": -1.53, "lower_mark_eV": -4.0, "upper_mark_eV": -0.3}}, "shares_within_0.3_eV_of_the_valence_band_top_percent": {"O 2p": 95, "Ca 3d": 2, "Y 4d": 1, "the rest": 2}, "shares_within_0.3_eV_of_the_conduction_band_bottom_percent": {"Sb 5s": 24, "O 2p": 19, "Y 4d": 12, "Ca 3d": 3, "the rest": 42}, "shares_of_the_highest_filled_state_percent": {"O 2p": 97, "Ca 3d": 1, "the rest": 2}, "shares_of_the_lowest_empty_state_percent": {"Sb 5s": 16, "O 2p": 15, "the rest": 69}}, "ground_state": {"method": "r²SCAN", "program": "our DFT code", "energy_above_hull_meV_per_atom": 26, "magnetic_order": "none"}, "notes_on_the_results": {"notes": ["The rest of the states lies in shells that aren't named, such as most elements' outer s, or in no orbital, as between the atoms. At the conduction-band bottom it is so large that the named shells are a poor description. Most metals' empty p shells aren't projected on, so their neighbours' counts and shares take in part of that weight.", "The remaining notes are on the crystal's structure and ground state.", "The crystal lies 26 meV per atom above another structure of this formula, one from our own calculations in space group P2_1/c."]}, "run_times": {"this_property": ["Our DFT code, r²SCAN single point with density of states, 2 runs (10 atoms, 6×6×6 k-mesh, 12×12×12 k-mesh for the density of states): 12 to 13 s each on 16 vCPUs (AMD EPYC).", "Of these, the runs added for the analysis of the shells (methods run: r²SCAN) used 3.5 vCPU-minutes.", "Of these, the runs added for the analysis of the band edges (methods run: r²SCAN) used 3.2 vCPU-minutes.", "A calculation may also rest on runs that weren't added for it."]}}